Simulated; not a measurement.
{"formula": "MgAlON", "space_group": "Pca2_1", "property": "vacancy", "of": {"defect": "Al vacancy", "charge": 0}, "method": {"name": "r²SCAN supercell, relaxed in a fixed cell", "program": "dft", "known_error": "In 25 pure metals the vacancy's energy was 0.3 eV from the measured one on average and up to 1.1 eV off, and five vacancies other than O's in compounds with a gap were 0.2 to 1.1 eV too low; no alloy or metallic compound was checked, and of magnetic compounds only two oxides, whose O vacancies were 0.3 and 0.9 eV too high."}, "notes": ["It is in a supercell of 128 atoms that repeats every 12.0 Å.", "In the compound the chemical potential of Al is at most its element's, and wherever it is lower, the vacancy costs less by as much.", "Only the neutral defect was calculated, though in a crystal with a gap a charged one may cost less.", "The remaining notes are on the crystal's structure and ground state.", "The gap in r²SCAN is typically 20 to 30% too narrow, by our tests."], "caution": "Some of these results are doubtful; see the notes after them.", "structure": {"cell": {"a": 5.525, "b": 6.355, "c": 5.062}, "sites": [["Mg", "4a", 0.0829, 0.1343, 0], ["Al", "4a", 0.0867, 0.6143, 0.0067], ["O", "4a", 0.067, 0.1382, 0.6016], ["N", "4a", 0.0975, 0.6105, 0.6374]], "relaxed_in": "r²SCAN", "starting_structure": "a calculated one from the Open Quantum Materials Database"}, "values": {"formation_energy_with_its_atom_put_in_its_element_eV": 9.54, "the_same_with_no_atom_moved_eV": 10.71, "element_as": "fcc Al (space group Fm-3m)", "change_of_net_moment_muB": null}, "ground_state": {"method": "r²SCAN", "program": "dft", "energy_above_hull_meV_per_atom": 85, "magnetic_order": "none"}, "notes_on_the_results": {"notes": ["Relaxing moves the nearest atoms: 1 O by 0.19 Å outwards; 3 N by 0.27 Å outwards on average.", "Some of its spins oppose each other, with up to 0.6 μB on one atom. A state with another net moment lies within 0.02 eV of this one, so its moment is unsure. The crystal's gap in r²SCAN is 3.57 eV, and the vacancy leaves 3.0 empty states in it, about 1.7 eV above the valence band (from 1.4 to 2.0 eV in this cell).", "Many real oxides, nitrides and halides trap a hole on one or two anions beside a cation's vacancy, and a functional without exact exchange tends to spread it. So such a vacancy's empty levels may lie much deeper in the gap, and nothing here shows that it is a shallow acceptor.", "A learned potential (PET-OMat) gave DFT its first guess. It also pushed the atoms around this vacancy to look for other minima, and the lowest that it reached in that way led DFT to the same energy as another starting structure. From the undistorted crystal, DFT reached the same energy. Eight further starting structures for DFT had a new bond between two of the vacancy's anions, or one anion moved into the empty site. Those gave no clearly lower form. The potential also relaxed nearby atoms of other elements into the empty site. Only its lowest result was a further starting structure for DFT, with one Mg moved in from 3.2 Å away. That gave no clearly lower form. No run began with a new bond between the anions around the site that the Mg left, which might lower the form with the moved Mg. Also relaxed: the same site from a starting structure with another element's atom in the empty site, 0.57 eV higher (its largest move is Mg's 3.17 Å and its shortest new contact is Mg–O at 1.92 Å); the same site from a starting structure with an anion in the empty site, 1.24 eV higher (its largest move is N's 2.01 Å, its shortest new contact is N–N at 1.43 Å and its highest filled level lies about 1.5 eV above the valence band); the same site from a starting structure with bonded anions, 1.39 eV higher (its largest move is N's 1.21 Å, its shortest new contact is N–N at 1.47 Å and its highest filled level lies about 1.3 eV above the valence band); the same site from a starting structure with an anion in the empty site, 1.72 eV higher; the same site from a starting structure with an anion in the empty site, 1.83 eV higher; the same site from a starting structure with bonded anions, 2.55 eV higher; the same site from a starting structure with bonded anions, 2.85 eV higher; the same site from a starting structure with bonded anions, 3.01 eV higher."]}, "run_times": {"this_property": ["The learned potential PET-OMat, relaxations of a supercell with a vacancy (127 atoms, 1 defect position): 64 s on 16 vCPUs (AMD EPYC).", "r²SCAN relaxation in a fixed cell, 26 runs (4 k-points): from 35 s (128 atoms, 5 steps) to 2.0 min (127 atoms, spin-polarised, 7 steps) on 16 vCPUs, summing to 30 min.", "r²SCAN single point, 24 runs (127 atoms, spin-polarised): from 29 s (4 k-points) to 2.1 min (16 k-points) on 16 vCPUs, summing to 24 min.", "r²SCAN single point, 2 runs (16 atoms): 12 s (32 k-points) and 23 s (128 k-points) on 4 vCPUs (Intel Xeon).", "r²SCAN relaxation in a fixed cell, 2 runs (127 atoms, 4 k-points): 44 s (5 steps) and 9.4 min (spin-polarised, 8 steps) on 16 vCPUs (Intel Xeon).", "r²SCAN single point, 4 runs (127 atoms, 4 k-points, spin-polarised): 2.6 to 5.3 min each on 4 vCPUs (Intel Xeon), summing to 14 min.", "Together these used 18 vCPU-hours.", "Its runs, timed or not, include those on the perfect crystal, but not any shared ones behind its element's energy.", "Besides those, the learned potential PET-OMat, relaxations with an atom of another element moved into the empty site: 27 min on 16 vCPUs (Intel Xeon), for 47 vacancies at once."]}}